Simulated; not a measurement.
{"formula": "CsNaPbF6", "space_group": "P312", "property": "effective masses", "method": {"name": "r²SCAN without spin–orbit coupling or phonons, as the bare bands' conductivity masses, averaged over each edge's carriers at 300 K", "program": "The DFT code and BoltzTraP2 26.3.1", "known_error": "We have no test on bands as narrow as its holes', whose masses depend strongly on the functional, and whose real carriers often hop as small polarons, while in our tests the electrons' masses of 12 semiconductors were 8% off HSE06's."}, "notes": ["A carrier's mass is the harmonic mean over directions.", "The distance to the next band is the least at one k-point, among the states within 0.1 eV of the edge.", "Coordinates of k are in the reciprocal axes of the conventional cell.", "The remaining notes are on the crystal's structure and ground state.", "The gap of a halide in r²SCAN is typically 25 to 35% too narrow, by our tests."], "values": {"electron_mass_mₑ": 1.4, "electron_masses_by_direction_mₑ": {"in the ab plane": 1.4, "along c": 1.6}, "electron_density_of_states_mass_mₑ": 1.3, "effective_density_of_conduction_states_at_300_K_per_cm3": 3.9e+19, "conduction_bottom_at": "Γ", "distance_to_the_next_conduction_band_eV": 4.35, "hole_mass_mₑ": 7.7, "hole_masses_by_direction_mₑ": {"in the ab plane": 11, "along c": 4.8}, "hole_density_of_states_mass_mₑ": 21, "effective_density_of_valence_states_at_300_K_per_cm3": 2.5e+21, "valence_top_at": "near k = (0.32, 0.32, 0.3)", "distance_to_the_next_valence_band_eV": 0.0}, "structure": {"cell": {"a": 5.92, "c": 6.335}, "sites": [["Cs", "1a", 0, 0, 0], ["Na", "1d", "1/3", "2/3", 0.5], ["Pb", "1f", "2/3", "1/3", 0.5], ["F", "6l", 0.3954, 0.0282, 0.6856]], "relaxed_in": "r²SCAN", "starting_structure": "a calculated one from the Alexandria database"}, "ground_state": {"method": "r²SCAN", "program": "dft", "energy_above_hull_meV_per_atom": 23, "magnetic_order": "none"}, "run_times": {"this_property": ["r²SCAN single point with band energies, 3 runs (9 atoms, 4×4×4 k-mesh): from 8 s (bands at 1 k-point) to 26 s (bands at 50 k-points) on 4 vCPUs (Intel Xeon), summing to 43 s.", "r²SCAN single point with band energies, 3 runs (9 atoms, 4×4×4 k-mesh): from 9 s (bands at 259 k-points) to 13 s (bands at 320 k-points) on 16 vCPUs (Intel Xeon), summing to 33 s.", "BoltzTraP2, band interpolation and Boltzmann transport (9 atoms, 9 bands, 317 irreducible k-points): 8 s on 4 vCPUs (AMD EPYC).", "Together these used 12 vCPU-minutes."]}}